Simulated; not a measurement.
{"fragment": "Ir(acac)(CO)2", "formula": "IrC7H7O4", "covered_by": "Si*, 4 in the cell, or 2.2 a nm²", "abbreviations": {"acac": "acetylacetonate, C5H7O2"}, "face": "Ir(211)", "about": "Part of a network of reactions for the thermal atomic layer deposition of Ir on itself. The slab was cut from the crystal at rev-vdW-DF2's lattice (a = 3.859 Å), and is 8.5 Å thick, with its lowest 50% of atoms held. It has (111) terraces three atoms wide, between (100) steps. In rev-vdW-DF2's tests of this slab with Cl, CO and an adatom, a finer k-mesh than the energies' moved an energy of adsorption by up to 0.008 eV (0.4%), a wider cell (where the site was the same) by 0.009 eV (0.5%), and more held layers by 0.02 eV (1.2%), where the percentages are of those energies' mean size.", "method": "Plane-wave PAW DFT in our DFT code. rev-vdW-DF2 made the structures and vibrations, from starts that learned potentials proposed, and r²SCAN+rVV10, optB88-vdW and RPBE are single points on those structures. optB88-vdW is close kin to rev-vdW-DF2, so their agreement shows little. RPBE has no dispersion, so it binds large fragments too weakly, to the slab and to each other. A star marks what is adsorbed. Energies are electronic, with no zero-point energy unless they say so. PET-MAD ran with D3 dispersion. The slab is Ir120, with its lowest 60 atoms held, in a cell of 1.82 nm² by 25 Å, with a dipole correction. Its k-mesh is 2×2 shifted for structures and 2×2 shifted for energies, which are extrapolated from a Gaussian smearing of 0.2 eV. Each energy had a search for lower electronic states. rev-vdW-DF2's also tested for a magnet, and the other methods have spin only where it found one. In a bond or a structure the slab's atoms are marked (s) and the layer's (l), and z is from the slab's highest atom under the layer alone. Atoms count as bonded within 1.22 times the sum of their covalent radii plus 0.1 Å, and hollows of different stacking aren't told apart. Wavenumbers are with the slab held still, so by the reduced mass the stretch of a bond to one of its atoms is too low, by up to about half where that atom is much the lighter. The layer is held still too, so the stretch of a heavy atom's bond to one of its light atoms can be several times too low. The layer serves as the surface. Its atoms stay near their places in the lowest arrangement found in which all touch the slab, and none of the slab's moves by over about 1.8 Å. Each energy is taken against that layer alone. Whatever the equation names is added to the whole layer. Whether such a layer would form, or last at a process's temperature, isn't tested here.", "the_layer_alone_in_rev-vdW-DF2": {"copies_by_their_bonds": {"Si to 5 Ir": 4}}, "known_errors": ["Against 9 binding energies of H, O and small molecules on Ru, Rh and Ir, derived from measurements, the mean absolute error was 0.33 eV (29% of the mean size) in rev-vdW-DF2, 0.49 (43%) in r²SCAN+rVV10, 0.33 (29%) in optB88-vdW and 0.29 (25%) in RPBE. In rev-vdW-DF2, all of them were too strong. RPBE's error is mostly that of NH₃ and two alkanes, which it binds too weakly or not at all. In rev-vdW-DF2, 7 differences between them of over 0.2 eV (0.61 on average) were 25% off, and 100% had the right sign. So rev-vdW-DF2 missed our pass mark (0.2 eV and 25%, with differences under 50% off and 85% right in sign). Trends between faces are barely tested. No measured case had a halogen, a precursor or a large ligand, or was on Mo or a compound.", "In all 26 whole reactions that were checked against tabulated enthalpies (of metal halides, carbonyls and RuO₄), all four methods put the way from the gaseous precursor to the film too far uphill, by a mean 1.6 to 1.9 eV a molecule (47% to 57% of the mean size). Their spread doesn't show this error, and how it's shared among the steps is unknown.", "That check is of clean faces. Among spectators only two values were checked, water's binding among O on Ru and CO's barrier to burning among O on Rh (with 0.44 of a layer, against the measured 0.5), and the mean absolute error was 0.18 eV (20% of the mean size) in rev-vdW-DF2, 0.33 (37%) in r²SCAN+rVV10, 0.18 (21%) in optB88-vdW and 0.27 (30%) in RPBE. These are too few for a pass.", "A lower arrangement may exist. A fragment that is no step's reactant has seldom had such a start.", "Of 161 random states and tops on covered faces, a search twice as long from another seed found one lower by over 0.1 eV for 29 (18%), by 1.12 eV at most, and only a higher one for 25. It found one for 1 of the 2 that had none.", "In 14 random cases with no spin in the narrower cells, VASP's r²SCAN+rVV10 gave the saddles' heights over their two ends within 0.008 eV of this program's on average (1.0% of their mean size), and 0.04 eV at worst."], "search": "The learned potential PET-MAD relaxed 112 starts, and then 96 changes to the lowest. The starts brought the free molecule down onto the layer, and as that could bond its centre to the surface, 72 more were docked. Another learned potential relaxed the lowest again, with more starts. DFT relaxed 4 of the proposed structures.", "reaction": "Ir(acac)(CO)2(g) → Ir(acac)(CO)2*", "its_energy_eV": {"covered": {"rev-vdW-DF2": -3.38, "r²SCAN+rVV10": -4.03, "optB88-vdW": -3.31, "RPBE": -0.93, "range": "3.10 eV, 106% of their mean size (0.72 eV without RPBE)", "signs": "agree"}, "clean": {"rev-vdW-DF2": -4.36, "r²SCAN+rVV10": -5.1, "optB88-vdW": -4.24, "RPBE": -1.97}}, "rise_from_the_clean_face_eV": {"rev-vdW-DF2": 0.98, "r²SCAN+rVV10": 1.06, "optB88-vdW": 0.93, "RPBE": 1.05, "range": "0.13 eV, 13% of their mean size (0.13 eV without RPBE)", "signs": "agree"}, "in_rev-vdW-DF2": {"bonded": "Ir to 2 Ir and 1 Si; C to 1 Ir (×3); O to 1 Ir; O to 1 Si", "bonded_on_the_clean_face": "Ir to 5 Ir; C to 1 Ir (×3); O to 1 Ir", "bonds_to_the_slab_Å": {"Ir1–Si(l)": [2.38], "Ir1–Ir(s)": [2.8, 3.03], "C6–Ir(s)": [2.28], "O7–Ir(s)": [2.11], "C8–Ir(s)": [2.19], "C16–Ir(s)": [1.96], "O17–Si(l)": [1.93]}, "own_bonds_Å": {"C2–C6": 1.51, "Ir1–O7": 2.35, "C6–O7": 1.34, "C6–C8": 1.47, "C8–C10": 1.46, "C10–C11": 1.51, "Ir1–O15": 2.18, "C10–O15": 1.26, "Ir1–C16": 1.98, "C16–O17": 1.28, "Ir1–C18": 1.86, "C18–O19": 1.16}, "bader_charge_e": -1.05, "bader_charges_e": {"Ir1": 0.36, "C2": 0.03, "C6": 0.55, "O7": -1.0, "C8": -0.12, "C10": 0.84, "C11": 0.01, "O15": -1.11, "C16": 0.54, "O17": -1.25, "C18": 0.98, "O19": -1.09}, "work_function_eV": {"the_layer_alone": 5.41, "with_it": 4.97}, "wavenumbers_cm-1": "50 56 61 81 93 97 111 131 139 173 191 202 208 219 238 288 347 354 380 419 447 466 486 498 509 516 534 590 643 732 815 880 946 973 988 996 1003 1147 1180 1272 1277 1338 1349 1388 1408 1414 1416 1420 1521 2008 2919 2931 2993 2995 3029 3036 3045", "structure_Å": "Ir1 0.00 0.00 1.82; C2 4.49 0.99 2.61; H3 4.49 1.06 3.72; H4 5.14 1.78 2.21; H5 4.90 0.01 2.33; C6 3.08 1.14 2.11; O7 2.34 0.03 2.07; C8 2.48 2.48 2.22; H9 3.18 3.19 2.67; C10 1.11 2.81 2.59; C11 0.87 4.17 3.19; H12 -0.14 4.52 2.95; H13 1.61 4.91 2.85; H14 0.95 4.08 4.29; O15 0.10 2.06 2.51; C16 0.08 -1.87 1.18; O17 -0.38 -2.93 1.73; C18 -0.79 -0.46 3.44; O19 -1.35 -0.74 4.41; Ir(s) 0.50 1.12 -0.70; Ir(s) 0.96 -1.62 -0.55; Si(l) -1.99 0.47 0.61; Ir(s) 2.91 0.19 0.04; Ir(s) 2.43 2.93 0.08; Si(l) -0.79 -4.42 0.56"}, "notes": ["Ir(acac)(CO)2* is bound differently on the clean face (Ir to 5 Ir; C to 1 Ir (×3); O to 1 Ir), so the two faces' values are of unlike states."], "run_times": ["a search for a fragment's layers with the learned potential PET-MAD (163 atoms): 6,478 s on 16 vCPUs (Intel Xeon).", "anneals by molecular dynamics, and relaxations with a learned potential, and not DFT (124 atoms): 104 s on one shared H100.", "relaxations with a learned potential, and not DFT, 2 runs (124 to 143 atoms): 1 to 32 s each on one shared H100.", "rev-vdW-DF2 relaxation of a slab in our DFT code, 8 runs (124 to 143 atoms): 180 to 1,233 s each on 16 vCPUs (AMD EPYC, Intel Xeon).", "rev-vdW-DF2 single point on a slab in our DFT code, with a search for lower electronic states, 4 runs (124 to 143 atoms): 126 to 1,486 s each on 16 vCPUs (AMD EPYC, Intel Xeon).", "a search for a fragment's poses with the learned potential PET-MAD (143 atoms): 3,801 s on 16 vCPUs (AMD EPYC).", "r²SCAN+rVV10 single point on a slab in our DFT code, with a search for lower electronic states, 2 runs (124 to 143 atoms): 288 to 330 s each on 16 vCPUs (AMD EPYC, Intel Xeon).", "optB88-vdW single point on a slab in our DFT code, with a search for lower electronic states, 2 runs (124 to 143 atoms): 81 to 98 s each on 16 vCPUs (AMD EPYC).", "RPBE single point on a slab in our DFT code, with a search for lower electronic states, 2 runs (124 to 143 atoms): 119 to 126 s each on 16 vCPUs (AMD EPYC, Intel Xeon).", "rev-vdW-DF2 force constants of an adsorbate by finite differences in our DFT code, 4 runs (143 atoms): 1,668 to 3,204 s each on 16 vCPUs (AMD EPYC, Intel Xeon)."]}